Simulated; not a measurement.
{"formula": "UO2F2", "space_group": "R-3m", "property": "effective masses", "method": {"name": "r²SCAN+rVV10 without spin–orbit coupling or phonons, as the bare bands' conductivity masses, averaged over each edge's carriers at 300 K", "program": "The DFT code and BoltzTraP2 26.3.1"}, "notes": ["A carrier's mass is the harmonic mean over directions.", "The distance to the next band is the least at one k-point, among the states within 0.1 eV of the edge.", "Values are capped at 50 mₑ. A heavier mass is only rough, and the interpolation's noise can make it far too light.", "In reality an actinide's 5f bands are much changed by spin–orbit coupling and by correlation, which are left out, so the figures for any edge that is made of them are only a rough guide.", "Coordinates of k are in the reciprocal axes of the conventional cell.", "The remaining notes are on the crystal's structure and ground state.", "Where empty 5f levels set the gap, that in r²SCAN+rVV10 can be far narrower than a hybrid functional's, and we haven't tested it against measurement.", "With spin–orbit coupling a gap in r²SCAN+rVV10 is usually too narrow, so it needn't be nearer the real one than the gap without."], "caution": "Some of these results are doubtful; see the notes after them.", "values": {"electron_mass_mₑ": 49, "electron_masses_by_direction_mₑ": {"in the ab plane": 33, "along c": "over 50"}, "electron_density_of_states_mass_mₑ": "over 50", "conduction_bottom_at": "near k = (0.33, 0.33, 0)", "distance_to_the_next_conduction_band_eV": 0.0, "hole_mass_mₑ": 4.4, "hole_masses_by_direction_mₑ": {"in the ab plane": 5.3, "along c": 3.3}, "hole_density_of_states_mass_mₑ": 4.5, "effective_density_of_valence_states_at_300_K_per_cm3": 2.4e+20, "valence_top_at": "Γ", "distance_to_the_next_valence_band_eV": 1.11}, "structure": {"cell": {"a": 4.208, "c": 14.994}, "sites": [["U", "3a", 0, 0, 0], ["O", "6c", 0, 0, 0.1166], ["F", "6c", 0, 0, 0.3361]], "relaxed_in": "r²SCAN+rVV10", "starting_structure": "a calculated one from the Materials Project"}, "ground_state": {"method": "r²SCAN+rVV10", "program": "dft", "energy_above_hull_meV_per_atom": 0, "magnetic_order": "none"}, "notes_on_the_results": {"notes": ["The conduction band comes within 0.02 eV of its bottom at Γ too.", "Electrons, whose edge lies at a point near k = (0.33, 0.33, 0): 32.6 mₑ in the ab plane and 19000 along c, with a harmonic mean of 48.9. Their band comes within 0.02 eV of that edge at Γ, where the gap counts as direct. Their density-of-states mass, with all bands and valleys, is 66 mₑ. At the edge's own wavevector, the next band lies 0.21 eV higher. Among the states within 0.1 eV of the edge, that vertical distance falls to zero.", "The remaining notes are on the crystal's structure and ground state.", "Learned potentials relaxed some other structures of this formula and put them higher, and DFT didn't calculate them, so one may still be lower."], "on_the_method": {"known_error": "We have no test on bands as narrow as its electrons' and holes', whose masses depend strongly on the functional, and whose real carriers often hop as small polarons."}}, "run_times": {"this_property": ["r²SCAN+rVV10 single point with band energies, 4 runs (5 atoms, 196 k-points): from 8 s (bands at 80 k-points) to 24 s (bands at 320 k-points) on 4 vCPUs, summing to 56 s.", "BoltzTraP2, band interpolation and Boltzmann transport (5 atoms, 5 bands, 185 irreducible k-points): 8 s on 4 vCPUs (AMD EPYC).", "Together these used 4.3 vCPU-minutes."]}}